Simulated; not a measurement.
{"formula": "K2MnGeTe4", "space_group": "I-42m", "property": "Bader charges", "method": {"name": "r²SCAN+rVV10, with Bader's analysis of the density", "program": "our DFT code", "known_error": "In our tests on over 100 crystals, our DFT code's and VASP's mean charges of an element differed by 0.01 e in the median, and by about 0.3 e at most, in perchlorates, where our DFT code's match a calculation with all the electrons."}, "notes": ["A Bader charge is not an oxidation state: in a salt it's usually smaller, and in an alloy it also counts how the atoms share the space.", "Our own script averages the atoms' charges, and gives any maximum of the density on a bond between two like atoms of a non-metal or metalloid to those atoms.", "The values leave out spin–orbit coupling.", "The remaining notes are on the crystal's structure and ground state.", "Without a U, the gap in r²SCAN+rVV10 of a compound with moments on an open d shell can be several times too narrow.", "With spin–orbit coupling a gap in r²SCAN+rVV10 is usually too narrow, so it needn't be nearer the real one than the gap without.", "r²SCAN+rVV10 can choose the wrong magnetic order, or give one to a crystal that really has none."], "structure": {"cell": {"a": 8.522, "c": 7.056}, "sites": [["K", "4c", 0, 0.5, 0], ["Mn", "2a", 0, 0, 0], ["Ge", "2b", 0, 0, 0.5], ["Te", "8i", 0.1685, 0.1685, 0.2668]], "relaxed_in": "r²SCAN+rVV10", "starting_structure": "a calculated one from the Alexandria database"}, "values": {"mean_charges_e": {"K": 0.79, "Mn": 0.96, "Ge": 0.45, "Te": -0.75}, "mean_basin_volumes_Å3": {"K": 21.2, "Mn": 16.8, "Ge": 19.6, "Te": 44.3}}, "ground_state": {"method": "r²SCAN+rVV10", "program": "our DFT code", "energy_above_hull_meV_per_atom": 0, "magnetic_order": "antiferromagnetic"}, "run_times": {"this_property": ["Our DFT code, r²SCAN+rVV10 single point with Bader charges (16 atoms, 108 k-points, spin-polarised): 1.9 min on 16 vCPUs (Intel Xeon)."]}}